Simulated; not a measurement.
{"formula": "Sr3Ag2Fe2O5Se2", "space_group": "I4/mmm", "property": "infrared spectrum", "method": {"name": "r²SCAN, from the harmonic vibrations at Γ and the Born charges, with those charges from Berry phases, and with the electronic permittivity in PBEsol+U (U = 3.5 eV on Fe)", "program": "dft", "known_error": "In our tests of r²SCAN on 200 measured infrared and Raman lines of 41 crystals, half of the frequencies were within 1.6% and nine in ten within 7%, soft ones worst, but no intensity was compared with a measurement; none of those tests was on a magnet."}, "notes": ["By symmetry, the optical modes are 4A1g + 2B1g + 6Eg, seen in Raman spectra alone; 6A2u + 7Eu, seen in infrared spectra alone; and B2u, seen in neither.", "Only a few kinds of bond are examined in naming a mode's motion, so it may also stretch others.", "The magnetic order has less symmetry than the atoms, and the modes are averaged over its domains, so any splitting that it causes is left out.", "The lines are at their harmonic, transverse frequencies. Stability away from Γ wasn't calculated. Intensities are areas, averaged over directions and for a mole of the formula as it's written. A relative one has the largest as 100, and is null where symmetry forbids the line. Brackets give the direction of the field that is absorbed. Only the main shares of the kinetic energy are given.", "The remaining notes are on the crystal's structure and ground state.", "r²SCAN can choose the wrong magnetic order, or give one to a crystal that really has none."], "caution": "Some of these results are doubtful; see the notes after them.", "values": {"infrared_active_lines": 13, "strongest_line_cm-1": 229, "its_intensity_km_per_mol": 2758, "total_intensity_km_per_mol": 10597, "highest_polar_longitudinal_frequency_cm-1": 768, "lines": [{"frequency_cm-1": 37, "symmetry": "Eu (⊥ c)", "relative_intensity": 0, "raman_active": false, "kinetic_energy": "Ag 69%, Sr 18%"}, {"frequency_cm-1": 61, "symmetry": "B1g", "relative_intensity": null, "raman_active": true, "kinetic_energy": "Ag 100%"}, {"frequency_cm-1": 67, "symmetry": "Eg", "relative_intensity": null, "raman_active": true, "kinetic_energy": "Sr 48%, Se 30%"}, {"frequency_cm-1": 70, "symmetry": "A2u (∥ c)", "relative_intensity": 3, "raman_active": false, "kinetic_energy": "Ag 33%, Sr 32%, Se 18%"}, {"frequency_cm-1": 73, "symmetry": "Eu (⊥ c)", "relative_intensity": 20, "raman_active": false, "kinetic_energy": "Sr 77%, Se 17%"}, {"frequency_cm-1": 115, "symmetry": "Eu (⊥ c)", "relative_intensity": 0, "raman_active": false, "kinetic_energy": "Se 59%"}, {"frequency_cm-1": 121, "symmetry": "Eg", "relative_intensity": null, "raman_active": true, "kinetic_energy": "Se 37%, Ag 34%"}, {"frequency_cm-1": 124, "symmetry": "A1g", "relative_intensity": null, "raman_active": true, "kinetic_energy": "Sr 65%, Se 23%"}, {"frequency_cm-1": 127, "symmetry": "A2u (∥ c)", "relative_intensity": 13, "raman_active": false, "kinetic_energy": "Sr 42%, Ag 19%"}, {"frequency_cm-1": 149, "symmetry": "Eg", "relative_intensity": null, "raman_active": true, "kinetic_energy": "Ag 63%, Se 28%"}, {"frequency_cm-1": 163, "symmetry": "Eu (⊥ c)", "relative_intensity": 14, "raman_active": false, "kinetic_energy": "Sr 53%, Fe 25%, O 17%"}, {"frequency_cm-1": 167, "symmetry": "A2u (∥ c)", "relative_intensity": 3, "raman_active": false, "kinetic_energy": "Se 44%, Ag 22%, Fe 20%"}, {"frequency_cm-1": 175, "symmetry": "Eg", "relative_intensity": null, "raman_active": true, "kinetic_energy": "Fe 55%, Sr 35%"}, {"frequency_cm-1": 179, "symmetry": "A2u (∥ c)", "relative_intensity": 5, "raman_active": false, "kinetic_energy": "Sr 79%"}, {"frequency_cm-1": 180, "symmetry": "A1g", "relative_intensity": null, "raman_active": true, "kinetic_energy": "Se 76%, Sr 19%"}, {"frequency_cm-1": 229, "symmetry": "Eu (⊥ c)", "relative_intensity": 100, "raman_active": false, "kinetic_energy": "O 62%, Fe 36%"}, {"frequency_cm-1": 238, "symmetry": "B2u", "relative_intensity": null, "raman_active": false, "kinetic_energy": "O 100%"}, {"frequency_cm-1": 251, "symmetry": "B1g", "relative_intensity": null, "raman_active": true, "kinetic_energy": "O 100%"}, {"frequency_cm-1": 256, "symmetry": "Eg", "relative_intensity": null, "raman_active": true, "kinetic_energy": "O 81%", "motion": "stretches Fe–O"}, {"frequency_cm-1": 264, "symmetry": "Eu (⊥ c)", "relative_intensity": 94, "raman_active": false, "kinetic_energy": "O 92%"}, {"frequency_cm-1": 268, "symmetry": "A1g", "relative_intensity": null, "raman_active": true, "kinetic_energy": "Fe 66%, O 21%"}, {"frequency_cm-1": 360, "symmetry": "A2u (∥ c)", "relative_intensity": 56, "raman_active": false, "kinetic_energy": "O 76%, Fe 19%"}, {"frequency_cm-1": 456, "symmetry": "A1g", "relative_intensity": null, "raman_active": true, "kinetic_energy": "O 67%, Fe 30%"}, {"frequency_cm-1": 476, "symmetry": "Eg", "relative_intensity": null, "raman_active": true, "kinetic_energy": "O 99%", "motion": "stretches Fe–O"}, {"frequency_cm-1": 482, "symmetry": "Eu (⊥ c)", "relative_intensity": 47, "raman_active": false, "kinetic_energy": "O 99%", "motion": "stretches Fe–O"}, {"frequency_cm-1": 749, "symmetry": "A2u (∥ c)", "relative_intensity": 29, "raman_active": false, "kinetic_energy": "O 92%", "motion": "stretches Fe–O"}]}, "structure": {"cell": {"a": 3.986, "c": 28.394}, "sites": [["Ag", "4d", 0, 0.5, 0.25], ["Sr", "2a", 0, 0, 0], ["Sr", "4e", 0, 0, 0.1296], ["Fe", "4e", 0, 0, 0.4345], ["O", "2b", 0, 0, 0.5], ["O", "8g", 0, 0.5, 0.074], ["Se", "4e", 0, 0, 0.3178]], "relaxed_in": "r²SCAN", "starting_structure": "a calculated one from the Open Quantum Materials Database"}, "ground_state": {"method": "r²SCAN", "program": "dft", "energy_above_hull_meV_per_atom": 0, "magnetic_order": "antiferromagnetic"}, "notes_on_the_results": {"notes": ["HSE06 gave no electronic permittivity. The response to a field didn't converge with the k-points of our usual mesh, and no finer one was run. So PBEsol stood in for HSE06, with a U of 3.5 eV on Fe. In our tests PBEsol+U's value was 8 to 34% above HSE06's in seven magnets, and 81% in one with a narrow gap, so it doesn't compare well with another crystal's in HSE06.", "The second strongest line, at 264 cm⁻¹, is 94% as strong as the strongest, so a small error could make them change places.", "The Born charges, as means over directions and each element's atoms, are 1.05 for Ag, 2.64 for Sr, 4.12 for Fe, −2.75 for O and −2.27 for Se. A line's dipole needn't follow from the mean Born charges, since their principal values run from −4.09 to −1.60 for O.", "The remaining notes are on the crystal's structure and ground state.", "Without a U, the gap in r²SCAN of a compound with moments on an open d shell can be several times too narrow."]}, "run_times": {"this_property": ["r²SCAN finite-difference Γ-point phonons with their ground state (28 atoms, 60 k-points, spin-polarised): 12 min on 16 vCPUs (AMD EPYC).", "r²SCAN single point with Berry-phase polarisation, 19 runs (28 atoms, 7×7×7 k-mesh, spin-polarised): 67 s to 10 min each on 16 vCPUs, summing to 76 min.", "HSE06 single point (28 atoms, 20 k-points, spin-polarised): 64 s on 16 vCPUs (AMD EPYC).", "HSE06 DFPT permittivity and Born charges with their ground state (28 atoms, 20 k-points, spin-polarised): 54 min on 32 vCPUs (Intel Xeon).", "PBEsol+U single point (28 atoms, 20 k-points, spin-polarised): 37 s on 4 vCPUs (Intel Xeon).", "PBEsol+U single point (28 atoms, 80 k-points, spin-polarised): 58 s on 16 vCPUs (Intel Xeon).", "PBEsol+U single point with band energies, 4 runs (28 atoms, 80 k-points, spin-polarised): from 14 s (bands at 5 k-points) to 33 s (bands at 43 k-points) on 16 vCPUs (AMD EPYC), summing to 94 s.", "PBEsol+U DFPT permittivity and Born charges with their ground state (28 atoms, 60 k-points, further k-points of its own for the field's response, spin-polarised): 2.8 min on 16 vCPUs (AMD EPYC).", "Together these used 54 vCPU-hours."]}}